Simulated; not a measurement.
{"formula": "HoPO4", "space_group": "I4_1/amd", "property": "the elastic constants, and the bulk, shear and Young's moduli", "method": {"name": "small strains, starting from the crystal as relaxed in r²SCAN+D4", "program": "our DFT code", "run_in": "r²SCAN+D4", "as_run": ["Our DFT code strained the relaxed crystal, in r²SCAN+D4."], "in_general": "The cell is strained slightly along each independent direction, its atoms are relaxed, and the elastic constants are read from the stresses, in the ground state's own method and magnetic order. The moduli are Hill's means for a dense polycrystal at 0 K. They say how a perfect crystal gives at first, and nothing of when it yields or breaks. Our DFT code, VASP or ABINIT gives the forces and stresses, and our own scripts fit the constants to them. Outside our DFT code they also relax the atoms, and they correct VASP's stress for its cutoff.", "caveats": ["Our PAW files hold the 4f electrons of Ho in the core, as those of a trivalent ion, so its 4f moments and levels are left out unless a method treats that shell by name."]}, "notes": ["Our DFT code strained the relaxed crystal, in r²SCAN+D4."], "caution": "Some of these results are doubtful; see the notes after them.", "values": {"bulk_modulus_in_GPa": 163, "shear_modulus_in_GPa": 71, "Young's_modulus_in_GPa": 187}, "structure": {"origin_choice": 2, "cell": {"a": 6.842, "c": 5.984}, "sites": [["Ho", "4a", 0, 0.75, 0.125], ["P", "4b", 0, 0.25, 0.375], ["O", "16h", 0, 0.0742, 0.2145]], "relaxed_in": "r²SCAN+D4", "starting_structure": "a measured one from the Crystallography Open Database"}, "notes_on_the_results": {"notes": ["Elastic constants in GPa (atoms relaxed under strains of about 1%, x along a and y in the plane of a and b): C₁₁ = 310, C₁₂ = 33.3, C₁₃ = 106, C₃₃ = 397, C₄₄ = 82.7, C₆₆ = 19.3.", "A polycrystal, by Hill's mean: bulk modulus 163 GPa, shear modulus 71.4 GPa, Young's modulus 187 GPa, Poisson's ratio 0.31. The crystal is so anisotropic that the mean is only a rough guide, since Reuss's and Voigt's bounds put the shear modulus between 54.4 and 88.4 GPa.", "A scan of these strained cells with the program dftd4 found no sharp step in D4."]}, "run_times": {"this_calculation": ["Our DFT code, r²SCAN+D4 relaxation in a fixed cell for the elastic constants, 2 runs (12 atoms, 5×5×5 k-mesh, 5 steps): 8 s each on 16 vCPUs (AMD EPYC).", "Our DFT code, r²SCAN+D4 relaxation in a fixed cell for the elastic constants, 3 runs (12 atoms, 5×5×5 k-mesh): from 19 s (1 step) to 39 s (4 steps) on 4 vCPUs (Intel Xeon), summing to 78 s.", "dftd4, D4 dispersion coefficients under strain (12 atoms): 1 s on 4 vCPUs (AMD EPYC).", "Together these used 9.5 vCPU-minutes."]}}